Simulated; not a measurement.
{"formula": "AgSn3Se6", "space_group": "R3", "property": "electric field gradients and quadrupole couplings", "method": {"name": "r²SCAN+rVV10", "program": "dft", "known_error": "In our tests on 74 crystals, 83 quadrupole couplings of various elements lay typically 10% from the measured ones, and within 25% four times in five, though small ones can be far off."}, "notes": ["The gradients are for atoms at rest. Vzz is the tensor's principal value of largest size. A site's number counts its element's sites in the structure's order.", "Spin–orbit coupling is left out, which can move the gradients at and beside Sn. In our tests it moved some heavy elements' by next to nothing, and Bi's in Bi₂Se₃ by over half."], "caution": "Some of these results are doubtful; see the notes after them.", "structure": {"cell": {"a": 6.88, "c": 18.885}, "sites": [["Ag", "3a", 0, 0, 0], ["Sn", "3a", 0, 0, 0.2208], ["Sn", "3a", 0, 0, 0.4195], ["Sn", "3a", 0, 0, 0.7436], ["Se", "9b", 0.0113, 0.3744, 0.9973], ["Se", "9b", 0.0416, 0.6974, 0.5016]], "relaxed_in": "r²SCAN+rVV10", "starting_structure": "a calculated one from the Alexandria database"}, "values": {"sites": {"Ag": {"Vzz_1e21_V_per_m2": 15.7, "asymmetry": 0.0, "Vzz_axis": "along c"}, "Sn1": {"Vzz_1e21_V_per_m2": 2.54, "asymmetry": 0.0}, "Sn2": {"Vzz_1e21_V_per_m2": -0.16, "asymmetry": 0.0}, "Sn3": {"Vzz_1e21_V_per_m2": 0.45, "asymmetry": 0.0}, "Se1": {"Vzz_1e21_V_per_m2": -14.7, "asymmetry": 0.88}, "Se2": {"Vzz_1e21_V_per_m2": -22.6, "asymmetry": 0.42}}}, "ground_state": {"method": "r²SCAN+rVV10", "program": "dft", "energy_above_hull_meV_per_atom": 94, "magnetic_order": "none"}, "notes_on_the_results": {"notes": ["By Löwdin's projections, Ag's d orbitals hold 9.85 electrons, and dxy + dx²−y² − (dxz + dyz)/2 − dz² is −0.05, with z along the axis of Vzz. These counts move charge from anions to cations, so they compare only between sites with like neighbours, and to about 0.03 electron. A positive imbalance makes Vzz more positive, but uneven p orbitals, which aren't counted, often outweigh it.", "At Sn1, Sn2, Sn3, Se1 and Se2, a coarser mesh of k-points may change the gradient by up to a quarter, or by 0.04 × 10²¹ V/m² where it is small.", "Where the asymmetry is near 1, Vzz's sign and axis say little."]}, "run_times": {"this_property": ["r²SCAN+rVV10 single point with electric field gradients, 2 runs (10 atoms): 38 s (800 k-points) and 87 s (12×12×12 k-mesh) on 16 vCPUs (Intel Xeon).", "r²SCAN+rVV10 single point (10 atoms, 7×7×7 k-mesh): 54 s on 16 vCPUs (Intel Xeon).", "Together these used 48 vCPU-minutes."]}}